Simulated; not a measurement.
{"series": "The ions of Co(NH2)₂₋ₙ(iPr-amd)ₙ, in the gas", "what_changes": "the number of NH2 ligands that iPr-amd replaces, n", "about": "These values are gathered from the members' own records, and the series may have further members that aren't given here. A pair of members is compared in the methods that have both. The methods disagree on it if two put it in opposite orders, each by more than any stated margin, and it's otherwise too close to tell if one is within that margin. Signs are counted likewise. A percentage is null where the mean size is within the margin. Agreement between methods doesn't show that they're right.", "quantities": [{"quantity": "the vertical ionisation energy, in eV", "methods_and_checks": ["Single points in PySCF, in a triple-zeta basis with diffuse functions (quadruple zeta for CCSD(T)), on ωB97X-D3(BJ) structures, with a shared spin–orbit shift and, unless the value is vertical, zero-point energy. A member may never have been made. The check that follows covers only the members that are marked as within it. On 24 measured vertical ionisation energies of transition metals' compounds (d⁰ and d¹⁰ halides and oxides, metallocenes and two carbonyls), ωB97M-V is off by a mean of 0.22 eV (2.3%), which passes the limit of 5% that was set beforehand, as do its trends."], "members": [{"member": "Co(NH2)2", "note": "In ωB97M-V, Co(NH2)2⁺ at the neutral's structure is a mixture of spins (⟨S²⟩ is 2.72, against 2.00 for a pure triplet), and no energy is corrected for that.", "ωB97M-V": 8.34, "PBE0-D3(BJ)": 8.1, "r²SCAN-D4": 7.81, "B2GP-PLYP-D3(BJ)": 8.46, "CCSD(T)": 8.27}, {"member": "Co(NH2)(iPr-amd)", "note": "The lowest state of Co(NH2)(iPr-amd)⁺ at the neutral's structure differs from the neutral's by more than one electron's orbital, so a spectrum's first strong band may be another's.", "ωB97M-V": 7.33, "PBE0-D3(BJ)": 7.13, "r²SCAN-D4": 6.86, "B2GP-PLYP-D3(BJ)": 7.46}, {"member": "Co(iPr-amd)2", "note": "The lowest state of Co(iPr-amd)2⁺ at the neutral's structure differs from the neutral's by more than one electron's orbital, so a spectrum's first strong band may be another's.", "ωB97M-V": 6.86, "PBE0-D3(BJ)": 6.43, "r²SCAN-D4": 6.08, "B2GP-PLYP-D3(BJ)": 6.95}], "agreement": {"margin": 0.05, "all methods": {"on_each_member's_sign": {"agree": 3, "disagree": 0}, "on_each_pair's_order": {"agree": 3, "disagree": 0}}, "PBE0-D3(BJ) against ωB97M-V": {"on_each_member's_sign": {"agree": 3, "disagree": 0}, "on_each_pair's_order": {"agree": 3, "disagree": 0}, "mean_difference": -0.29, "mean_absolute_difference_as_percent_of_the_mean_size": 3.9, "mean_absolute_difference_in_changes_between_members_as_percent_of_their_mean_size": 15.5}, "r²SCAN-D4 against ωB97M-V": {"on_each_member's_sign": {"agree": 3, "disagree": 0}, "on_each_pair's_order": {"agree": 3, "disagree": 0}, "mean_difference": -0.593, "mean_absolute_difference_as_percent_of_the_mean_size": 7.9, "mean_absolute_difference_in_changes_between_members_as_percent_of_their_mean_size": 20.9}, "B2GP-PLYP-D3(BJ) against ωB97M-V": {"on_each_member's_sign": {"agree": 3, "disagree": 0}, "on_each_pair's_order": {"agree": 3, "disagree": 0}, "mean_difference": 0.113, "mean_absolute_difference_as_percent_of_the_mean_size": 1.5, "mean_absolute_difference_in_changes_between_members_as_percent_of_their_mean_size": 2.7}}}, {"quantity": "the adiabatic ionisation energy, in eV", "methods_and_checks": ["Single points in PySCF, in a triple-zeta basis with diffuse functions (quadruple zeta for CCSD(T)), on ωB97X-D3(BJ) structures, with a shared spin–orbit shift and, unless the value is vertical, zero-point energy. A member may never have been made. Each ion has the lowest form that any start reached. Other isomers weren't searched for, and may lie lower. The check that follows covers only the members that are marked as within it. On 23 measured adiabatic ionisation energies of transition metals' compounds (small oxides, carbonyls, Cp compounds and three monofluorides), ωB97M-V is off by a mean of 0.22 eV (2.9%), which passes the limit of 5% that was set beforehand, as do its trends."], "members": [{"member": "Co(NH2)2", "ωB97M-V": 8.14, "PBE0-D3(BJ)": 7.91, "r²SCAN-D4": 7.58, "B2GP-PLYP-D3(BJ)": 7.76, "CCSD(T)": 8.19}, {"member": "Co(NH2)(iPr-amd)", "note": "The triplet of Co(NH2)(iPr-amd)⁺ lies too close to its quintet to be sure of its spin.", "ωB97M-V": 7.17, "PBE0-D3(BJ)": 6.94, "r²SCAN-D4": 6.74, "B2GP-PLYP-D3(BJ)": 7.26}, {"member": "Co(iPr-amd)2", "ωB97M-V": 6.62, "PBE0-D3(BJ)": 6.39, "r²SCAN-D4": 5.9, "B2GP-PLYP-D3(BJ)": 6.5}], "agreement": {"margin": 0.05, "all methods": {"on_each_member's_sign": {"agree": 3, "disagree": 0}, "on_each_pair's_order": {"agree": 3, "disagree": 0}}, "PBE0-D3(BJ) against ωB97M-V": {"on_each_member's_sign": {"agree": 3, "disagree": 0}, "on_each_pair's_order": {"agree": 3, "disagree": 0}, "mean_difference": -0.23, "mean_absolute_difference_as_percent_of_the_mean_size": 3.1, "mean_absolute_difference_in_changes_between_members_as_percent_of_their_mean_size": 0.0}, "r²SCAN-D4 against ωB97M-V": {"on_each_member's_sign": {"agree": 3, "disagree": 0}, "on_each_pair's_order": {"agree": 3, "disagree": 0}, "mean_difference": -0.57, "mean_absolute_difference_as_percent_of_the_mean_size": 7.8, "mean_absolute_difference_in_changes_between_members_as_percent_of_their_mean_size": 19.1}, "B2GP-PLYP-D3(BJ) against ωB97M-V": {"on_each_member's_sign": {"agree": 3, "disagree": 0}, "on_each_pair's_order": {"agree": 3, "disagree": 0}, "mean_difference": -0.137, "mean_absolute_difference_as_percent_of_the_mean_size": 2.7, "mean_absolute_difference_in_changes_between_members_as_percent_of_their_mean_size": 30.9}}}, {"quantity": "the adiabatic electron affinity, in eV", "methods_and_checks": ["Single points in PySCF, in a triple-zeta basis with diffuse functions (quadruple zeta for CCSD(T)), on ωB97X-D3(BJ) structures, with a shared spin–orbit shift and, unless the value is vertical, zero-point energy. A member may never have been made. Each ion has the lowest form that any start reached. Other isomers weren't searched for, and may lie lower. The check that follows covers only the members that are marked as within it. On 36 measured adiabatic electron affinities of transition metals' compounds (mostly oxides and carbonyls, with only two halides), ωB97M-V is off by a mean of 0.20 eV (9.8%), which passes the limit of 12% that was set beforehand, as do its trends."], "members": [{"member": "Co(NH2)2", "note": "In the reference determinant of CCSD(T), Co(NH2)2⁻ is a mixture of spins (⟨S²⟩ is 2.35, against 2.00 for a pure triplet), which makes CCSD(T) and B2GP-PLYP-D3(BJ) less sure.", "ωB97M-V": 0.98, "PBE0-D3(BJ)": 0.83, "r²SCAN-D4": 1.02, "B2GP-PLYP-D3(BJ)": 0.64, "CCSD(T)": 1.0}, {"member": "Co(NH2)(iPr-amd)", "note": "In the reference determinant of B2GP-PLYP-D3(BJ), Co(NH2)(iPr-amd)⁻ is a mixture of spins (⟨S²⟩ is 2.67, against 2.00 for a pure triplet), which makes B2GP-PLYP-D3(BJ) less sure. In B2GP-PLYP-D3(BJ), Co(NH2)(iPr-amd)⁻ slid away from the electronic state that it started in.", "ωB97M-V": 0.45, "PBE0-D3(BJ)": 0.36, "r²SCAN-D4": 0.55, "B2GP-PLYP-D3(BJ)": 0.04}, {"member": "Co(iPr-amd)2", "note": "In ωB97M-V the anion lies above the neutral and a free electron, so it's at best metastable. The double hybrid lies 0.81 eV outside the other functionals' range for this value. Either side may be wrong, as where one determinant describes a species badly. In the reference determinant of B2GP-PLYP-D3(BJ), Co(iPr-amd)2⁻ is a mixture of spins (⟨S²⟩ is 3.00, against 2.00 for a pure triplet), which makes B2GP-PLYP-D3(BJ) less sure. Its own record has more doubts.", "ωB97M-V": -0.13, "PBE0-D3(BJ)": -0.21, "r²SCAN-D4": 0.08, "B2GP-PLYP-D3(BJ)": -1.03}], "agreement": {"margin": 0.05, "all methods": {"on_each_member's_sign": {"agree": 1, "disagree": 1, "too_close_to_tell": 1}, "on_each_pair's_order": {"agree": 3, "disagree": 0}}, "PBE0-D3(BJ) against ωB97M-V": {"on_each_member's_sign": {"agree": 3, "disagree": 0}, "on_each_pair's_order": {"agree": 3, "disagree": 0}, "mean_difference": -0.107, "mean_absolute_difference_as_percent_of_the_mean_size": 20.5, "mean_absolute_difference_in_changes_between_members_as_percent_of_their_mean_size": 6.3}, "r²SCAN-D4 against ωB97M-V": {"on_each_member's_sign": {"agree": 2, "disagree": 1}, "on_each_pair's_order": {"agree": 3, "disagree": 0}, "mean_difference": 0.117, "mean_absolute_difference_as_percent_of_the_mean_size": 22.4, "mean_absolute_difference_in_changes_between_members_as_percent_of_their_mean_size": 15.3}, "B2GP-PLYP-D3(BJ) against ωB97M-V": {"on_each_member's_sign": {"agree": 2, "disagree": 0, "too_close_to_tell": 1}, "on_each_pair's_order": {"agree": 3, "disagree": 0}, "mean_difference": -0.55, "mean_absolute_difference_as_percent_of_the_mean_size": 105.8, "mean_absolute_difference_in_changes_between_members_as_percent_of_their_mean_size": 50.5}}}, {"quantity": "the peak of the total cross section for ionisation by electrons, in Å²", "methods_and_checks": ["The binary-encounter-Bethe (BEB) model, on PySCF's Hartree–Fock orbitals with its threshold moved to DFT's ionisation energy, or on G₀W₀'s levels from ωB97X-D3(BJ). Both have core potentials beyond Ne. On 1 measured peak cross section of a transition metal's compound, BEB on Hartree–Fock's levels is off by 0.30 Å² (2.0%), but that is too few to judge."], "members": [{"member": "Co(NH2)2", "BEB on Hartree–Fock's levels": 8.42, "BEB on G₀W₀'s levels": 10.0}, {"member": "Co(NH2)(iPr-amd)", "BEB on Hartree–Fock's levels": 29.2, "BEB on G₀W₀'s levels": 33.6}, {"member": "Co(iPr-amd)2", "BEB on Hartree–Fock's levels": 51.0, "BEB on G₀W₀'s levels": 59.6}], "agreement": {"BEB on G₀W₀'s levels against BEB on Hartree–Fock's levels": {"on_each_member's_sign": {"agree": 3, "disagree": 0}, "on_each_pair's_order": {"agree": 3, "disagree": 0}, "mean_difference": 4.86, "mean_absolute_difference_as_percent_of_the_mean_size": 16.5, "mean_absolute_difference_in_changes_between_members_as_percent_of_their_mean_size": 16.5}}}, {"quantity": "the mean static electronic polarisability, in Å³", "methods_and_checks": ["ωB97M-V without its VV10 term, in PySCF, with all electrons in x2c-TZVPPall and diffuse functions. The polarisability is the electronic part alone, from the dipole in small static fields. The check that follows covers only the members that are marked as within it. On 16 measured polarisabilities (of hydrides, halides, three metallocenes and OsO4), ωB97M-V is off by a mean of 0.31 Å³ (3.6%), which passes the limit of 6% that was set beforehand, as do its trends."], "members": [{"member": "Co(NH2)2", "ωB97M-V": 7.57}, {"member": "Co(NH2)(iPr-amd)", "ωB97M-V": 23.2}, {"member": "Co(iPr-amd)2", "ωB97M-V": 38.3}]}]}